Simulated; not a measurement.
{"formula": "WSe2", "space_group": "P6_3/mmc", "property": "the band gap in LAK, TASK, mTASK or HLE17, semilocal stand-ins for a hybrid", "method": {"name": "a meta-GGA made for gaps, starting from the crystal as relaxed in r²SCAN+rVV10", "program": "VASP 6.6.1", "settings": {"functional": "TASK"}, "run_in": "TASK", "in_general": "Each meta-GGA is self-consistent on the ground state's structure and magnetic order, without spin–orbit coupling. In our tests against measured gaps, mean errors for s–p semiconductors and wide-gap insulators were: TASK +0.1 and −0.5 eV, mTASK +0.4 and +0.5, LAK −0.2 and −2.4, HLE17 −0.3 and −1.7, and r²SCAN −0.6 and −2.5. All were low for oxides with empty d shells, and TASK averaged −0.7 in oxides and fluorides. VASP gives the levels, and our own scripts find the band edges. Any check in GPAW calls Libxc through a wrapper of our own for LAK and HLE17, and makes some of its PAW files afresh."}, "values": {"band_gap_in_TASK_in_eV": 1.41, "excess_of_the_least_direct_gap_over_the_band_gap_in_TASK_in_eV": 0.29}, "structure": {"cell": {"a": 3.3, "c": 13.149}, "sites": [["W", "2c", "1/3", "2/3", 0.25], ["Se", "4f", "1/3", "2/3", 0.6233]], "relaxed_in": "r²SCAN+rVV10", "starting_structure": "a measured one from the Crystallography Open Database"}, "notes_on_the_results": {"notes": ["Band gap in TASK, by VASP, on the structure that r²SCAN+rVV10 gave: 1.41 eV, indirect, from Γ to a point near k = (0.18, 0.18, 0). The least direct gap is 1.69 eV, at K. Here k is in the reciprocal axes of the conventional cell.", "Band gap in r²SCAN+rVV10 itself, by our DFT code in the ground state: 1.12 eV, indirect, from Γ to a point near k = (0.18, 0.18, 0)."]}, "run_times": {"this_calculation": ["VASP, TASK ground state and band-edge search (6 atoms, 98 k-points): 90 s on 16 vCPUs (AMD EPYC)."]}}